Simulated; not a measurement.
{"formula": "LiSrNpO5", "space_group": "C2/c", "property": "refractive index and optical absorption", "method": {"name": "r²SCAN with spin–orbit coupling, by independent particles, with the shift that would give HSE06's gap without the coupling, and without excitons, local fields or phonons", "program": "dft", "known_error": "In our tests it missed 15 measured gaps of compounds of Tl, Pb or Bi by 0.4 eV on average, mostly too low, and eight refractive indices were 4% too high."}, "notes": ["Each transition is smeared by 0.1 eV, which limits how well an onset is placed.", "The remaining notes are on the crystal's structure and ground state.", "Where empty 5f levels set the gap, that in r²SCAN can be far narrower than a hybrid functional's, and we haven't tested it against measurement.", "With spin–orbit coupling a gap in r²SCAN is usually too narrow, so it needn't be nearer the real one than the gap without."], "caution": "Some of these results are doubtful; see the notes after them.", "values": {"refractive_index_at_long_wavelengths": 1.98, "electronic_permittivity": 3.91, "refractive_index_at_589_nm": 2.05, "refractive_index_at_589_nm_by_polarisation": {"at 42° from a": 2.04, "along b": 2.04, "at 16° from c": 2.07}, "birefringence_at_long_wavelengths": 0.053, "birefringence_at_589_nm": 0.029, "abbe_number": 16, "onset_of_direct_absorption_at_1_per_μm_eV": 2.93, "onset_above_band_gap_eV": 0.14, "onset_of_direct_absorption_at_10_per_μm_eV": 3.85, "direct_absorption_at_589_nm_per_μm": 0, "efficiency_of_an_ideal_solar_cell_0.5_μm_thick_by_direct_absorption_percent": 5.4}, "structure": {"cell": {"a": 7.002, "b": 9.461, "c": 8.068, "beta": 116.14}, "sites": [["Li", "4e", 0, 0.0579, 0.25], ["Sr", "4e", 0, 0.4204, 0.25], ["Np", "4c", 0.25, 0.25, 0], ["O", "4e", 0, 0.677, 0.25], ["O", "8f", 0.0483, 0.2001, 0.0918], ["O", "8f", 0.2479, 0.4444, 0.0898]], "relaxed_in": "r²SCAN", "starting_structure": "a calculated one from the Alexandria database"}, "ground_state": {"method": "r²SCAN", "program": "dft", "energy_above_hull_meV_per_atom": 44, "magnetic_order": "none"}, "notes_on_the_results": {"notes": ["Every transition is moved up by 1.80 eV, which without the coupling would make the least direct gap 3.06 eV, as in HSE06. The coupling narrows r²SCAN's least direct gap by 0.27 eV, to 0.99 eV, which the shift makes 2.79 eV. It narrows r²SCAN's band gap by 0.27 eV, and the same change turns the 3.06 eV in HSE06 into 2.79 eV.", "The polarisations' onsets lie close together: their spread, from where one reaches 1 per μm to where all do, is 0.02 eV.", "Up to 10 eV, the mean ε₂, smoothed by 0.1 eV, has peaks of 3.4 at 5.1 eV and 4.8 at 8.5 eV.", "Sunlight (AM1.5G) offers 3.2 mA/cm² above the band gap of 2.79 eV, of which a film 500 nm thick on a mirror, with no reflection at its front, absorbs 2.4. With only the radiative loss of a perfect absorber with that gap, a film's efficiency would be 5.4%. That is as uncertain as the absorption near the edge.", "Without the coupling, by the same functional and shift, absorption would reach 1 per μm at 3.44 eV, which is 0.38 eV above its band gap of 3.06 eV; the spread between polarisations would be 0.68 eV; the index at 589 nm would be 2.05; the Abbe number would be 18.8; a film's efficiency would be 1.6%.", "With an empty 5f shell, the real absorption can begin far under HSE06's gap. UO₃'s begins about 1 eV under it (Wei et al., Chem. Sci. 16, 6744, 2025), and uranyl salts absorb from 2.5 eV (Skrodzki et al., Sci. Rep. 8, 11629, 2018), though our HSE06 gives UO₂F₂ a gap of 5.0 eV. The shift exceeds the unshifted direct gap with the coupling, so the strength of the absorption near the edge is uncertain. r²SCAN misplaces the f levels of Np, so the transitions from or to them are unreliable."]}, "run_times": {"this_property": ["r²SCAN single point (16 atoms, 45 k-points): 24 s on 4 vCPUs (Intel Xeon).", "HSE06 single point with band energies (16 atoms, 63 k-points, bands at 5 k-points): 3.7 min on 16 vCPUs (Intel Xeon).", "r²SCAN+SOC single point with band energies (16 atoms, 45 k-points, with a search for the band edges over many further k-points): 4.7 min on 16 vCPUs (Intel Xeon).", "r²SCAN+SOC single point with independent-particle optics (16 atoms, 180 k-points, 1,440-point k-mesh for the optics, 170 empty bands): 36 min on 32 vCPUs (Intel Xeon).", "r²SCAN single point with independent-particle optics (16 atoms, 180 k-points, 1,440-point k-mesh for the optics, 85 empty bands): 4.5 min on 16 vCPUs (Intel Xeon).", "r²SCAN single point with independent-particle optics (16 atoms, 84 k-points, 85 empty bands, k·p interpolation between the k-points): 9.2 min on 4 vCPUs (Intel Xeon).", "Together these used 23 vCPU-hours."]}}